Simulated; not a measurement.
{"material": "amorphous Si₄₅Al₂₃Zn₂₁Ba₁₁ oxide", "nominal_atomic_percent": {"Al": 8.97, "Ba": 4.29, "O": 61.01, "Si": 17.54, "Zn": 8.19}, "how_its_cells_were_made": "The learned potential PET-MAD-S 1.6 cooled 6 melts of about 100 atoms (starting temperature 3700 to 4400 K) at 81 to 96 K/ps, with its pressure corrected to DFT's, to 45% of their starting temperature, and then to 300 K in a few ps. VASP, in r²SCAN+rVV10 without spin, then relaxed each glass's atoms and volume at 0 K. Springs kept the hot anions from pairing. So fast a quench leaves more disorder than a real glass has, and the composition may really crystallise or unmix.", "cell": "Number 5 of 6. One cell's values scatter about the glass's.", "atoms_in_the_cell": {"Al": 8, "Ba": 4, "O": 60, "Si": 18, "Zn": 8}, "structure": {"method": "A learned potential's quench, last relaxed in r²SCAN+rVV10 by our DFT code.", "cubic_cell_side_angstrom": 11.063, "positions_angstrom": {"Al": [[10.97, 10.74, 4.16], [7.6, 8.77, 3.82], [0.76, 4.17, 7.48], [8.52, 0.25, 8.32], [6.38, 4.51, 3.43], [0.53, 4.59, 3.37], [3.83, 0.19, 9.46], [3.55, 8.79, 5.95]], "Ba": [[8.8, 2.85, 5.49], [10.0, 4.97, 10.62], [6.32, 2.88, 11.03], [0.63, 9.39, 9.54]], "O": [[3.24, 7.3, 5.07], [6.04, 7.68, 9.05], [0.7, 3.32, 5.95], [2.15, 7.53, 2.55], [0.09, 8.03, 1.07], [6.73, 5.52, 10.34], [8.9, 2.66, 10.93], [4.87, 8.79, 7.04], [9.83, 0.62, 9.39], [0.86, 0.79, 5.08], [0.36, 1.91, 11.02], [3.93, 5.08, 9.22], [6.19, 5.34, 7.81], [10.33, 9.79, 5.52], [7.76, 9.53, 5.33], [0.95, 3.02, 8.75], [10.04, 5.05, 4.01], [3.81, 10.01, 4.69], [4.29, 9.54, 9.65], [3.01, 1.98, 5.28], [2.63, 3.02, 10.86], [5.89, 8.72, 3.57], [9.13, 6.6, 6.03], [8.81, 9.63, 7.84], [7.0, 1.01, 8.71], [8.44, 6.52, 8.61], [6.2, 2.08, 6.31], [10.21, 4.89, 7.73], [1.62, 6.22, 10.2], [2.51, 1.05, 1.91], [5.93, 0.32, 4.01], [9.62, 0.61, 3.48], [0.57, 7.58, 4.68], [4.48, 0.76, 10.97], [8.83, 0.64, 6.6], [0.66, 4.75, 1.63], [8.63, 7.35, 3.58], [1.85, 5.51, 7.63], [4.5, 10.34, 2.07], [5.52, 7.43, 0.83], [9.68, 0.2, 0.83], [6.5, 5.09, 1.79], [10.79, 7.55, 7.86], [2.35, 9.23, 0.65], [2.14, 0.7, 9.44], [1.93, 5.4, 4.07], [0.76, 9.86, 2.91], [3.29, 7.47, 8.61], [8.44, 9.58, 2.44], [7.52, 5.19, 4.57], [5.03, 1.87, 2.11], [4.47, 0.68, 7.89], [4.08, 4.24, 6.68], [2.14, 9.54, 6.72], [7.44, 0.88, 1.9], [8.26, 6.82, 0.76], [6.99, 2.82, 3.54], [4.79, 4.33, 4.06], [5.37, 2.99, 8.63], [1.03, 2.9, 3.47]], "Si": [[8.83, 0.07, 2.19], [6.36, 1.47, 2.96], [4.66, 8.38, 8.56], [4.85, 4.43, 8.05], [8.87, 6.05, 4.52], [1.45, 2.3, 4.93], [6.87, 6.31, 8.91], [8.91, 10.08, 6.27], [6.7, 6.35, 0.77], [1.63, 2.19, 9.94], [1.31, 8.84, 1.83], [9.88, 1.41, 10.8], [5.03, 10.06, 3.62], [9.69, 6.43, 7.53], [5.8, 1.61, 7.79], [3.97, 0.76, 1.45], [1.91, 7.02, 4.12], [2.62, 6.02, 8.94]], "Zn": [[2.69, 0.2, 6.01], [4.27, 8.79, 0.59], [3.72, 5.38, 5.2], [0.5, 8.47, 6.35], [1.72, 2.75, 1.52], [4.74, 2.85, 5.34], [1.6, 6.26, 0.99], [9.38, 7.92, 1.78]]}}, "density": {"method": "The volume that VASP's r²SCAN+rVV10 gave after the learned potential's quench.", "known_error": "It was 4% from the measured density (root mean square) in 45 oxide glasses and dense films.", "g_per_cm3": 3.38}, "thermal_conductivity": {"method": "Calculated by the harmonic theory of Allen and Feldman, in r²SCAN+rVV10 without spin, by our plane-wave PAW DFT code. That relaxed the cell's atoms again at its volume, to 0.003 eV/Å, and found its force constants by perturbation theory, at 500 eV and Γ. They were interpolated to 4×4×4 wavevectors, with the long-ranged forces of the Born charges. A mode's diffusivity sums its couplings to the others by the heat flux, and we gave that sum's delta function a Gaussian's standard deviation of 1.4 meV, which is four spacings of the lower half of the modes. The modes have Bose–Einstein statistics, and the structure is frozen at every temperature. Anharmonicity, the long free paths of sound waves, any electrons' heat and a film's interfaces are left out.", "known_error": "It usually reads low, and it failed its check on films. For about 55 bulk oxide glasses at room temperature, it gave a median 0.8 of the measured value, and 0.65 to 1.1 for eight in ten. About a quarter of those were measured as diffusivities, which we multiplied by our own heat capacities. For 19 oxide and nitride films the median was 0.8 too, but that range was 0.5 to 1.6, and it predicted the changes between one laboratory's films no better than assuming none. In–Zn and In–Ga–Zn oxides read 0.45 to 0.75, and no oxide of Hf or Zr could be checked. Other temperatures are nearly unchecked, and the cold values can be much lower still, as Si₃N₄'s was at 100 K.", "at_300_k_w_per_m_k": 0.74, "along_x_y_and_z_at_300_k_w_per_m_k": [0.72, 0.761, 0.738], "by_temperature_w_per_m_k": {"100 K": 0.389, "150 K": 0.526, "200 K": 0.621, "250 K": 0.689, "300 K": 0.74, "400 K": 0.808, "500 K": 0.85, "600 K": 0.877}}, "dielectric_response": {"method": "Perturbation theory in r²SCAN+rVV10 by our DFT code, on a shifted 2×2×2 mesh, with the ions' part from the harmonic modes at Γ. One soft mode can dominate that part in a cell.", "known_error": "These weren't themselves checked against measurements. In 356 oxide cells both constants were a median 2% above those of a method in VASP, whose static constant erred by about 25% against measured oxides. That one was 1.6 to 1.8 times too high for five of nine films with much La or Zr, and only 0.4 to 0.6 of the four highest measured constants, those of Nb₂O₅, SrTa₂O₆, LaLuO₃ and a bismuth borate.", "electronic_dielectric_constant": 2.62, "static_dielectric_constant": 8.09, "mean_born_charges_e": {"Al": 2.66, "Ba": 2.64, "O": -1.74, "Si": 3.11, "Zn": 2.03}}, "run_times": ["r²SCAN+rVV10 relaxation, perturbation theory with a field and Allen–Feldman sums in our DFT code (98 atoms): 419 s on 16 vCPUs (AMD EPYC)."]}